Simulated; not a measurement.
{"formula": "La3AlS6", "space_group": "Cmc2_1", "property": "core-level binding energy in X-ray photoemission", "of": {"line": "S 2p3/2"}, "method": {"name": "HSE06 without the valence electrons' spin–orbit coupling, with a core electron taken out of one atom in a supercell of 40 atoms, and the valence electrons relaxed (ΔSCF)", "program": "dft", "known_error": "In our tests without moments, this calculation in HSE06 missed 25 measured lines of B to Ti by 0.45 eV on average, mostly on the low side."}, "notes": ["The hole leaves the supercell charged. The DFT code adds 0.37 eV for its periodic images, with the electrons' permittivity of 5.4 to 5.6 that it gives in r²SCAN.", "Counted from the valence band's top, an energy tells as much of that top as of the atom's charge, and a spectrum that is counted from the Fermi level would lie higher.", "The sites of S are numbered as the structure lists them, and a value without a site is the mean over its atoms.", "The energies are the calculation's own, with no measured line to set their scale. In the supercell, the DFT code's search for a lower state of the electrons was off. Satellites, vibrations and surfaces are left out.", "The remaining notes are on the crystal's structure and ground state.", "The gap in r²SCAN+rVV10 is typically 20 to 30% too narrow, by our tests."], "values": {"binding_energy_from_the_valence_band_top_eV": 159.64, "binding_energy_from_the_valence_band_top_by_site_eV": {"S1": 159.79, "S2": 160.0, "S3": 159.74, "S4": 159.28}, "counted_from": "the valence band's top"}, "structure": {"cell": {"a": 11.137, "b": 13.865, "c": 6.699}, "sites": [["La", "4a", 0, 0.1043, 0], ["La", "8b", 0.1857, 0.3983, 0.07], ["Al", "4a", 0, 0.3037, 0.6166], ["S", "4a", 0, 0.2841, 0.2827], ["S", "4a", 0, 0.4567, 0.744], ["S", "8b", 0.1596, 0.2391, 0.7747], ["S", "8b", 0.1606, 0.0219, 0.2862]], "relaxed_in": "r²SCAN+rVV10", "starting_structure": "a calculated one from the Open Quantum Materials Database"}, "ground_state": {"method": "r²SCAN+rVV10", "program": "dft", "energy_above_hull_meV_per_atom": 18, "magnetic_order": "none"}, "notes_on_the_results": {"notes": ["The same calculation in plain r²SCAN gives a mean of 162.00 eV. Part of that difference is the core's own, and alike in all of the element's crystals."]}, "run_times": {"this_property": ["HSE06 single point (20 atoms, 8 k-points): 39 s on 16 vCPUs (Intel Xeon).", "r²SCAN DFPT permittivity and Born charges with their ground state (20 atoms, 48 k-points, further k-points of its own for the field's response): 38 s on 16 vCPUs (Intel Xeon).", "pydefect, image-charge correction: 1 s on 4 vCPUs (AMD EPYC).", "HSE06 ΔSCF core-level binding energy from a ground state and a spin-polarised core-hole run, 4 runs (40 atoms, 4 k-points): 15 to 28 min each on 16 vCPUs (Intel Xeon), summing to 81 min.", "r²SCAN+rVV10 single point (20 atoms, 8 k-points): 16 s on 4 vCPUs (Intel Xeon).", "r²SCAN single point (20 atoms, 8 k-points): 19 s on 4 vCPUs (Intel Xeon).", "r²SCAN ΔSCF core-level binding energy from a ground state and a spin-polarised core-hole run, 4 runs (40 atoms, 4 k-points): 37 to 69 s each on 16 vCPUs (Intel Xeon), summing to 3.6 min.", "Together these used 23 vCPU-hours."]}}